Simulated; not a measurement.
{"formula": "Y5Ir2O12", "space_group": "C2/m", "property": "surface energy and band edges", "of": {"face": "(0 0 1)", "termination": "half a plane of Ir, with 2 O at 0.58 Å beneath it as cut"}, "method": {"name": "r²SCAN on a slab, with HSE06 for the band edges that are marked so", "program": "dft", "known_error": "Magnets with a gap are untested, and on ten faces of other crystals ionisation energies were on average 0.8 eV too low in r²SCAN and 0.4 eV off in HSE06, and up to 1.7 and 1.1 too low."}, "notes": ["Those differ slightly, which adds to the error of any difference between the runs, and can by itself fail a check.", "The slab was started in the crystal's magnetic order, and no other was tried at the face.", "The band edges given are the crystal's own.", "The surface stress is rough: in our test on one face of a metal, it went from 0.8 to 1.9 N/m with the mesh and the thickness.", "The moments are sizes, for each element's outermost atoms, however deep those lie. Each is within a sphere whose radius is about 0.4 of its atom's shortest bond, so a change in that bond at the face changes the value by that alone.", "The cut leaves half of one plane on each side, and a face that ends in a whole plane can have very different values.", "The cut breaks 16.4 Ir–O (1.95 to 2.01 Å) and 10.9 Y–O (2.40 Å) bonds per nm², for the two new faces together.", "The slab's atoms weren't shaken in DFT, so any distortion that orders the orbitals at the face may have been missed. In our tests with a U on six faces whose ions have a choice of orbitals, shaking lowered two surface energies, by 12 and 23%.", "The slab is bare and stoichiometric. A learned potential (PET-OMat) chose its cut and starting positions, from which r²SCAN relaxed it, with its middle held. A reconstruction may have been missed.", "The values leave out spin–orbit coupling.", "The remaining notes are on the crystal's structure and ground state.", "The magnetic orders were compared without spin–orbit coupling, which is strong on Ir, and can change which is lowest.", "r²SCAN can choose the wrong magnetic order, or give one to a crystal that really has none."], "caution": "Some of these results are doubtful; see the notes after them.", "values": {"surface_energy_J_per_m2": 1.12, "ionisation_energy_eV": 5.84, "electron_affinity_eV": 5.59, "ionisation_energy_hse06_eV": 6.61, "electron_affinity_hse06_eV": 5.65, "work_function_eV": 5.82, "gap_at_face_eV": 0.0, "tensile_surface_stress_averaged_over_directions_N_per_m": 4.6, "outer_atoms_move_out_from_slab_middle_A": {"Ir": -0.86}, "moment_within_spheres_of_topmost_atoms_μB": {"Ir": 1.12}, "their_moment_within_spheres_in_the_crystal_μB": {"Ir": 0.62}}, "structure": {"cell": {"a": 12.3, "b": 5.955, "c": 7.185, "beta": 107.09}, "sites": [["Y", "2a", 0, 0, 0], ["Y", "4i", 0.3008, 0, 0.1388], ["Y", "4i", 0.3073, 0, 0.6694], ["Ir", "4h", 0, 0.2477, 0.5], ["O", "4i", 0.0001, 0, 0.32], ["O", "4i", 0.4999, 0, 0.6863], ["O", "8j", 0.152, 0.2492, 0.0735], ["O", "8j", 0.1656, 0.2655, 0.5844]], "relaxed_in": "r²SCAN", "starting_structure": "a calculated one from the Alexandria database", "slab": {"atoms": 114, "thickness_A": 20.6, "surface_cell": {"a": 6.83, "b": 10.85, "gamma": 98.7}}}, "ground_state": {"method": "r²SCAN", "program": "dft", "energy_above_hull_meV_per_atom": 9, "magnetic_order": "antiferromagnetic"}, "notes_on_the_results": {"notes": ["Relaxing forms new Ir–O bonds of 1.88 Å in place of severed ones.", "It moves Ir atoms by up to 1.9 Å, so the values are of a face that has rearranged, and may no longer end as it was cut.", "The slab has no gap. That may be because its faces have states of their own, but also because its d or f electrons have filled other orbitals than in the crystal, so all its values are doubtful.", "The band edges in HSE06 rest on its gap for the crystal, of 0.96 eV. For the crystal, HSE06 was started in more than one way, since it can stay in whichever state of an open shell it begins with. The run that is given began from a filling of the orbitals that a search in PBEsol+U had found, with a U on the d or f orbitals in its semilocal first stage alone. It ends 0.8 meV per atom below the state that HSE06 reaches from r²SCAN's moments alone, on the same structure, though in another build of the DFT code. Its orbitals have less symmetry than the structure, which wasn't relaxed in that state. A distortion would probably widen the gap, and an edge may lie at only some of the k-points that the structure makes equivalent. Another state of the electrons lies only 0.8 meV per atom above this one in HSE06, and has a gap of about 0.7 eV, so the result hangs on a very small difference in energy.", "HSE06 was run on a mesh that is coarse for a slab with no gap, so its band edges are less sure.", "In HSE06 the crystal and the slab may have their open shells in different states, so its band edges are less sure. Unlike the crystal's, the slab's run in HSE06 was started only from its moments.", "Another cut of this face gives 1.3 J/m², as the mean of its two sides.", "The remaining notes are on the crystal's structure and ground state.", "Without a U, the gap in r²SCAN of a compound with moments on an open d shell can be several times too narrow."]}, "run_times": {"this_property": ["The learned potential PET-OMat, first guess at the structure, which DFT may not use (38 atoms): 16 s on 4 vCPUs (AMD EPYC).", "The learned potential PET-OMat, screening and relaxations of candidate slabs, 4 runs: from 2.3 min (at most 96 atoms, 1 face) to 7.8 min (at most 200 atoms, 7 faces) on 16 vCPUs (AMD EPYC), summing to 20 min.", "r²SCAN relaxation in a fixed cell, 9 runs (spin-polarised, cell with vacuum): from 91 s (76 atoms, 9 k-points, 6 steps) to 17 min (76 atoms, 24 k-points, 5 steps) on 16 vCPUs (AMD EPYC), summing to 56 min.", "r²SCAN relaxation in a fixed cell, 2 runs (spin-polarised, cell with vacuum): 11 min (228 atoms, 12 k-points, 5 steps) and 17 min (114 atoms, 24 k-points, 11 steps) on 32 vCPUs (AMD EPYC).", "r²SCAN single point, 4 runs (spin-polarised, cell with vacuum): from 4.8 min (152 atoms, 20 k-points) to 36 min (228 atoms, 20 k-points) on 32 vCPUs, summing to 64 min.", "r²SCAN single point, 13 runs (spin-polarised): from 38 s (76 atoms, 4 k-points, cell with vacuum) to 13 min (76 atoms, 40 k-points, cell with vacuum) on 16 vCPUs (AMD EPYC), summing to 52 min.", "HSE06 single point with band energies (38 atoms, 18 k-points, bands at 4 k-points, spin-polarised): 1.7 min on 32 vCPUs (AMD EPYC).", "PBEsol+U single point, 5 runs (38 atoms, 8 k-points, spin-polarised): 26 to 82 s each on 4 vCPUs (AMD EPYC), summing to 4.4 min.", "PBEsol+U search for the lowest filling of the orbitals (38 atoms, 8 k-points, spin-polarised, light settings): 3.4 min on 4 vCPUs (AMD EPYC).", "HSE06 single point with band energies, 2 runs (38 atoms, 18 k-points, spin-polarised): 16 min (bands at 4 k-points) and 29 min (bands at 7 k-points) on 32 vCPUs.", "r²SCAN single point with band energies, 3 runs (spin-polarised): from 13 s (38 atoms, 18 k-points, bands at 1 k-point) to 4.8 min (114 atoms, 16 k-points, bands at 14 k-points, cell with vacuum) on 16 vCPUs (AMD EPYC), summing to 5.6 min.", "HSE06 single point, 3 runs (76 atoms, spin-polarised, cell with vacuum): from 96 min to 6.7 h (both of those: 6 k-points) on 32 vCPUs (AMD EPYC), summing to 10 h.", "Together these used 440 vCPU-hours.", "These runs were for 4 cuts of its faces together."]}}